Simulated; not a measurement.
{"formula": "CsK2In3Br6", "space_group": "C2/m", "property": "spin–orbit splittings at the band edges", "method": {"name": "r²SCAN with spin–orbit coupling", "program": "dft", "known_error": "In our tests on 11 semiconductors with no atom heavier than tellurium, r²SCAN's split-off energies were typically 5% under the measured ones (in Carrier and Wei, arXiv:cond-mat/0403409), while its gaps are usually too narrow, and its spin splittings have had only one test against measurement (Sakano et al., arXiv:1205.3005)."}, "notes": ["The bands, and so the gap, were made self-consistent with spin–orbit coupling, with no atom moved.", "The crystal has an inversion, which with time reversal keeps every level twofold, so no band's spins are split.", "Coordinates of k are in the reciprocal axes of the conventional cell.", "The remaining notes are on the crystal's structure and ground state.", "The gap of a halide in r²SCAN+rVV10 is typically 25 to 35% too narrow, by our tests."], "caution": "The crystal's structure or ground state is in some doubt; see the notes after the results.", "values": {"r²SCAN_gap_without_the_coupling_eV": 2.68, "r²SCAN_gap_with_the_coupling_eV": 2.65, "valence_top_at": "zone-boundary point k = (0.5, 0.5, 0.5)", "conduction_bottom_at": "near k = (1, 0.29, 0)", "valence_spin_splitting_meV": 0, "valence_spin_splitting_coefficient_α_eV_Å": 0, "conduction_spin_splitting_meV": 0, "conduction_spin_splitting_coefficient_α_eV_Å": 0}, "structure": {"cell": {"a": 18.51, "b": 5.239, "c": 8.485, "beta": 78.61}, "sites": [["Cs", "2a", 0, 0, 0], ["K", "4i", 0.345, 0, 0.572], ["In", "2c", 0, 0, 0.5], ["In", "4i", 0.3348, 0, 0.0901], ["Br", "4i", 0.1676, 0, 0.6693], ["Br", "4i", 0.174, 0, 0.1742], ["Br", "4i", 0.498, 0, 0.7238]], "relaxed_in": "r²SCAN+rVV10", "starting_structure": "a calculated one from the Alexandria database"}, "ground_state": {"method": "r²SCAN+rVV10", "program": "dft", "energy_above_hull_meV_per_atom": 54, "magnetic_order": "none"}, "notes_on_the_results": {"notes": ["Without the coupling, neither edge is a threefold level that lies clear of the other bands, so no split-off energy is given.", "The remaining notes are on the crystal's structure and ground state.", "The crystal's relaxation moved far from the starting structure."]}, "run_times": {"this_property": ["r²SCAN single point (12 atoms, 24 k-points): 13 s on 4 vCPUs (Intel Xeon).", "r²SCAN single point (12 atoms, 120 k-points): 10 s on 16 vCPUs (Intel Xeon).", "r²SCAN single point with band energies (12 atoms, 24 k-points, bands at 64 k-points): 13 s on 16 vCPUs (Intel Xeon).", "r²SCAN single point with band energies (12 atoms, 24 k-points, bands at 32 k-points): 27 s on 4 vCPUs (Intel Xeon).", "r²SCAN+SOC single point with band energies (12 atoms, 24 k-points, with a search for the band edges over many further k-points): 18 s on 16 vCPUs (Intel Xeon).", "Together these used 14 vCPU-minutes."]}}